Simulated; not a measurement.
{"formula": "Nb2CS2", "space_group": "R-3m", "property": "Bader charges", "method": {"name": "r²SCAN+rVV10, with Bader's analysis of the density", "program": "our DFT code", "known_error": "In our tests on over 100 crystals, our DFT code's and VASP's mean charges of an element differed by 0.01 e in the median, and by about 0.3 e at most, in perchlorates, where our DFT code's match a calculation with all the electrons."}, "notes": ["A Bader charge is not an oxidation state: in a salt it's usually smaller, and in an alloy it also counts how the atoms share the space.", "Our own script averages the atoms' charges, and gives any maximum of the density on a bond between two like atoms of a non-metal or metalloid to those atoms.", "Electrons between the atoms, as in an electride, count as an atom's unless the density has a maximum there."], "caution": "The crystal's structure or ground state is in some doubt; see the notes after the results.", "structure": {"cell": {"a": 3.282, "c": 25.773}, "sites": [["Nb", "6c", 0, 0, 0.3795], ["C", "3a", 0, 0, 0], ["S", "6c", 0, 0, 0.2244]], "relaxed_in": "r²SCAN+rVV10", "starting_structure": "a calculated one from the Alexandria database"}, "values": {"mean_charges_e": {"Nb": 1.8, "C": -1.89, "S": -0.85}, "mean_basin_volumes_Å3": {"Nb": 11.4, "C": 12.0, "S": 22.7}}, "ground_state": {"method": "r²SCAN+rVV10", "program": "our DFT code", "energy_above_hull_meV_per_atom": 37, "magnetic_order": "none"}, "notes_on_the_results": {"notes": ["The remaining notes are on the crystal's structure and ground state.", "The crystal's relaxation moved far from the starting structure.", "The crystal's relaxation began in space group C2/m with 5 atoms in the primitive cell, and ended within 0.03 Å of the higher symmetry of space group R-3m."]}, "run_times": {"this_property": ["Our DFT code, r²SCAN+rVV10 single point with Bader charges (5 atoms, 1,125 k-points): 12 s on 16 vCPUs (Intel Xeon)."]}}